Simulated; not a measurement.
{"formula": "C16H12N2S3", "space_group": "P-1", "property": "electric field gradients and quadrupole couplings", "method": {"name": "r²SCAN+rVV10", "program": "dft", "known_error": "In our tests on 74 crystals, 83 quadrupole couplings of various elements lay typically 10% from the measured ones, and within 25% four times in five, though small ones can be far off."}, "notes": ["The gradients are for atoms at rest. Vzz is the tensor's principal value of largest size. A coupling is the size of eQVzz/h, for the isotope's tabulated quadrupole moment Q (Stone, IAEA, INDC(NDS)-0833, 2021). A site's number counts its element's sites in the structure's order.", "Our tests had no ²H, and no ¹⁴N in a molecule. Where water or a CH₃, NH₃ or NH₄ group turns, a measured coupling is an average, and can be far smaller.", "The remaining notes are on the crystal's structure and ground state.", "In a crystal of molecules, the gap in r²SCAN+rVV10 was typically 35 to 45% narrower than by G₀W₀ in our tests."], "values": {"sites": {"C1": {"Vzz_1e21_V_per_m2": 2.56, "asymmetry": 0.24}, "C2": {"Vzz_1e21_V_per_m2": -2.19, "asymmetry": 0.49}, "C3": {"Vzz_1e21_V_per_m2": -2.49, "asymmetry": 0.3}, "C4": {"Vzz_1e21_V_per_m2": 2.42, "asymmetry": 0.77}, "C5": {"Vzz_1e21_V_per_m2": 2.75, "asymmetry": 0.11}, "C6": {"Vzz_1e21_V_per_m2": -2.46, "asymmetry": 0.02}, "C7": {"Vzz_1e21_V_per_m2": 1.98, "asymmetry": 0.69}, "C8": {"Vzz_1e21_V_per_m2": -2.33, "asymmetry": 0.34}, "C9": {"Vzz_1e21_V_per_m2": 2.72, "asymmetry": 0.09}, "C10": {"Vzz_1e21_V_per_m2": 2.8, "asymmetry": 0.33}, "C11": {"Vzz_1e21_V_per_m2": 2.64, "asymmetry": 0.14}, "C12": {"Vzz_1e21_V_per_m2": -2.16, "asymmetry": 0.57}, "C13": {"Vzz_1e21_V_per_m2": 2.7, "asymmetry": 0.32}, "C14": {"Vzz_1e21_V_per_m2": 2.72, "asymmetry": 0.23}, "C15": {"Vzz_1e21_V_per_m2": 2.89, "asymmetry": 0.04}, "C16": {"Vzz_1e21_V_per_m2": -2.5, "asymmetry": 0.07}, "H1": {"Vzz_1e21_V_per_m2": 2.62, "asymmetry": 0.04, "isotope": "2H", "quadrupole_coupling_size_MHz": 0.181, "highest_NQR_line_MHz": 0.138}, "H2": {"Vzz_1e21_V_per_m2": 2.89, "asymmetry": 0.05, "isotope": "2H", "quadrupole_coupling_size_MHz": 0.2, "highest_NQR_line_MHz": 0.152}, "H3": {"Vzz_1e21_V_per_m2": 2.9, "asymmetry": 0.06, "isotope": "2H", "quadrupole_coupling_size_MHz": 0.2, "highest_NQR_line_MHz": 0.154}, "H4": {"Vzz_1e21_V_per_m2": 2.67, "asymmetry": 0.03, "isotope": "2H", "quadrupole_coupling_size_MHz": 0.185, "highest_NQR_line_MHz": 0.14}, "H5": {"Vzz_1e21_V_per_m2": 2.89, "asymmetry": 0.07, "isotope": "2H", "quadrupole_coupling_size_MHz": 0.199, "highest_NQR_line_MHz": 0.153}, "H6": {"Vzz_1e21_V_per_m2": 2.85, "asymmetry": 0.07, "isotope": "2H", "quadrupole_coupling_size_MHz": 0.197, "highest_NQR_line_MHz": 0.151}, "H7": {"Vzz_1e21_V_per_m2": 2.8, "asymmetry": 0.06, "isotope": "2H", "quadrupole_coupling_size_MHz": 0.193, "highest_NQR_line_MHz": 0.148}, "H8": {"Vzz_1e21_V_per_m2": 2.69, "asymmetry": 0.03, "isotope": "2H", "quadrupole_coupling_size_MHz": 0.186, "highest_NQR_line_MHz": 0.141}, "H9": {"Vzz_1e21_V_per_m2": 2.65, "asymmetry": 0.04, "isotope": "2H", "quadrupole_coupling_size_MHz": 0.183, "highest_NQR_line_MHz": 0.139}, "H10": {"Vzz_1e21_V_per_m2": 2.87, "asymmetry": 0.06, "isotope": "2H", "quadrupole_coupling_size_MHz": 0.198, "highest_NQR_line_MHz": 0.152}, "H11": {"Vzz_1e21_V_per_m2": 2.89, "asymmetry": 0.07, "isotope": "2H", "quadrupole_coupling_size_MHz": 0.2, "highest_NQR_line_MHz": 0.153}, "H12": {"Vzz_1e21_V_per_m2": 2.81, "asymmetry": 0.08, "isotope": "2H", "quadrupole_coupling_size_MHz": 0.194, "highest_NQR_line_MHz": 0.149}, "N1": {"Vzz_1e21_V_per_m2": -7.74, "asymmetry": 0.03, "Vzz_axis": "at 54° to its shortest bond (to C)", "isotope": "14N", "quadrupole_coupling_size_MHz": 3.83, "highest_NQR_line_MHz": 2.9}, "N2": {"Vzz_1e21_V_per_m2": -7.84, "asymmetry": 0.06, "Vzz_axis": "at 55° to its shortest bond (to C)", "isotope": "14N", "quadrupole_coupling_size_MHz": 3.87, "highest_NQR_line_MHz": 2.96}, "S1": {"Vzz_1e21_V_per_m2": -27.3, "asymmetry": 0.63, "isotope": "33S", "quadrupole_coupling_size_MHz": 45.7, "highest_NQR_line_MHz": 24.3}, "S2": {"Vzz_1e21_V_per_m2": 16.1, "asymmetry": 0.76, "isotope": "33S", "quadrupole_coupling_size_MHz": 27.0, "highest_NQR_line_MHz": 14.8}, "S3": {"Vzz_1e21_V_per_m2": 16.3, "asymmetry": 0.76, "isotope": "33S", "quadrupole_coupling_size_MHz": 27.3, "highest_NQR_line_MHz": 14.9}}}, "structure": {"cell": {"a": 6.327, "b": 7.81, "c": 15.27, "alpha": 77.96, "beta": 88.98, "gamma": 74.43}, "sites": [["C", "2i", 0.0216, 0.2097, 0.0171], ["C", "2i", 0.0281, 0.2871, 0.0912], ["C", "2i", 0.0768, 0.6179, 0.7849], ["C", "2i", 0.0958, 0.2019, 0.4181], ["C", "2i", 0.1953, 0.1973, 0.96], ["C", "2i", 0.2097, 0.3516, 0.1062], ["C", "2i", 0.2199, 0.5742, 0.7095], ["C", "2i", 0.2438, 0.1865, 0.4953], ["C", "2i", 0.282, 0.8431, 0.2658], ["C", "2i", 0.2997, 0.7685, 0.3571], ["C", "2i", 0.3758, 0.2595, 0.9764], ["C", "2i", 0.3768, 0.1183, 0.6343], ["C", "2i", 0.386, 0.3359, 0.05], ["C", "2i", 0.397, 0.0452, 0.7265], ["C", "2i", 0.4325, 0.9341, 0.2244], ["C", "2i", 0.4708, 0.7887, 0.4065], ["H", "2i", 0.0098, 0.889, 0.5642], ["H", "2i", 0.1182, 0.8392, 0.9946], ["H", "2i", 0.1491, 0.8303, 0.226], ["H", "2i", 0.1896, 0.169, 0.3601], ["H", "2i", 0.1923, 0.1381, 0.9019], ["H", "2i", 0.1826, 0.6988, 0.3885], ["H", "2i", 0.2828, 0.9717, 0.758], ["H", "2i", 0.3165, 0.6727, 0.6927], ["H", "2i", 0.3352, 0.4389, 0.7297], ["H", "2i", 0.4139, 0.9912, 0.1531], ["H", "2i", 0.51, 0.2476, 0.9309], ["H", "2i", 0.4715, 0.6215, 0.9354], ["N", "2i", 0.1291, 0.6953, 0.8452], ["N", "2i", 0.218, 0.1077, 0.5768], ["S", "2i", 0.0724, 0.5626, 0.6119], ["S", "2i", 0.1744, 0.438, 0.2025], ["S", "2i", 0.4636, 0.2849, 0.48]], "relaxed_in": "r²SCAN+rVV10", "starting_structure": "a measured one from the Crystallography Open Database"}, "ground_state": {"method": "r²SCAN+rVV10", "program": "dft", "energy_above_hull_meV_per_atom": 194, "magnetic_order": "none"}, "notes_on_the_results": {"notes": ["By Löwdin's projections, N1's p orbital along the axis of Vzz holds 1.57 electrons, and the two across it 1.17 each on average; N2's p orbital along the axis of Vzz holds 1.57 electrons, and the two across it 1.16 each on average. These counts move charge from anions to cations, so they compare only between sites with like neighbours, and to about 0.03 electron. In our tests such counts followed large changes of a gradient, but not always those of about 10%."]}, "run_times": {"this_property": ["r²SCAN+rVV10 single point with electric field gradients (66 atoms, 72 k-points): 47 s on 16 vCPUs (Intel Xeon).", "r²SCAN+rVV10 single point (66 atoms, 72 k-points): 68 s on 16 vCPUs (Intel Xeon).", "Together these used 31 vCPU-minutes."]}}